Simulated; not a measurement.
{"formula": "Na2S2", "space_group": "P-62m", "property": "refractive index and optical absorption", "method": {"name": "r²SCAN by independent particles, moved to HSE06's gap, without excitons, local fields, phonons or spin–orbit coupling", "program": "dft", "known_error": "In our tests on 54 crystals with direct gaps over 1.2 eV, it missed the refractive index measured below the gap by 3% on average, while Abbe numbers were about a quarter too high, and absorption near the edge was often only half the measured."}, "notes": ["Local fields, which are strong in a molecule or a molecular ion, would lower the index most along its bonds, and can halve the birefringence.", "The onsets share the error of HSE06's gap. In our tests on 150 semiconductors to which it gave 1 to 4 eV, HSE06 missed the measured gap by 0.3 eV on average, and was up to about 1 eV too narrow in ionic ones.", "The remaining notes are on the crystal's structure and ground state.", "The gap in r²SCAN is typically 20 to 30% too narrow, by our tests."], "caution": "Some of these results are doubtful; see the notes after them.", "values": {"refractive_index_at_long_wavelengths": 1.9, "electronic_permittivity": 3.61, "refractive_index_at_589_nm": 1.96, "refractive_index_at_589_nm_by_polarisation": {"across c": 1.79, "along c": 2.26}, "birefringence_at_long_wavelengths": 0.423, "birefringence_at_589_nm": 0.475, "abbe_number": null, "onset_of_direct_absorption_at_1_per_μm_eV": 4.45, "onset_above_band_gap_eV": 2.51, "onset_of_direct_absorption_at_10_per_μm_eV": 5.38, "direct_absorption_at_589_nm_per_μm": 0, "efficiency_of_an_ideal_solar_cell_0.5_μm_thick_by_direct_absorption_percent": 1.6}, "structure": {"cell": {"a": 7.587, "c": 5.364}, "sites": [["Na", "3f", 0.3102, 0, 0], ["Na", "3g", 0.644, 0, 0.5], ["S", "2e", 0, 0, 0.3016], ["S", "4h", "1/3", "2/3", 0.1999]], "relaxed_in": "r²SCAN", "starting_structure": "a calculated one from the Materials Project"}, "ground_state": {"method": "r²SCAN", "program": "dft", "energy_above_hull_meV_per_atom": 0, "magnetic_order": "none"}, "notes_on_the_results": {"notes": ["Every transition is moved up by 0.79 eV, which makes the least direct gap 2.84 eV, as in HSE06. The band gap in HSE06 is 1.93 eV, and without phonons nothing is absorbed between the two.", "The transition across r²SCAN's least direct gap, at A, is weak: its Kane energy 2|p|²/m is 0.18 eV, as a mean over polarisations (0.27 across c and 0.00 along c). That is summed over the 2 transitions within about 0.03 eV of the lowest. The first transition at that point whose mean Kane energy is 1 eV or more lies 2.55 eV higher.", "Direct absorption that is under 1 per μm, but can still matter in a thick piece, begins at the least direct gap of 2.84 eV.", "Some polarisation reaches 1 per μm at 2.93 eV, and each has done so by 3.38 eV. But they don't all reach it at once until 4.46 eV. By axis, it is first reached at 2.93 eV across c and 3.38 eV along c.", "Up to 10 eV, the mean ε₂, smoothed, has peaks of 8.1 at 5.7 eV and 5.3 at 8.0 eV.", "The mean index rises by 0.0461 from 656 to 486 nm, for an Abbe number of 20.8, which doesn't count, since with phonons the crystal would absorb some of that light across its indirect gap.", "Sunlight (AM1.5G) offers 16.1 mA/cm² above the band gap of 1.93 eV, of which a film 500 nm thick on a mirror, with no reflection at its front, absorbs 1.1 by direct transitions. With only the radiative loss of a perfect absorber with that gap, a film's efficiency would be 1.6%. With so indirect a gap a real film also absorbs with a phonon's help, as silicon does, and could be far more efficient."]}, "run_times": {"this_property": ["HSE06 single point with band energies (12 atoms, 80 k-points, bands at 4 k-points): 42 s on 16 vCPUs (AMD EPYC).", "r²SCAN single point with independent-particle optics, 2 runs (12 atoms, 96 k-points): 11 s (1 k-point for the optics, 21 empty bands) and 2.5 min (51 empty bands) on 4 vCPUs (AMD EPYC).", "Together these used 22 vCPU-minutes."]}}